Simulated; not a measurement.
{"material": "P4/mmm NbIr(110) on I4/mcm Ni₂B(101)", "family": "joints between two conductors", "design": {"substrate": "Ni2B", "film": "NbIr", "fit": 1}, "method": "One abrupt interface between two stoichiometric slabs in vacuum, at 0 K, with the film strained to the substrate. Indices are on the axes of each space group's standard setting. Each crystal was relaxed beforehand in r²SCAN+rVV10 in VASP. The learned potential PET-MAD ranked its faces and endings, and with D3 chose the arrangement, and but for magnetic metals and some other magnets set the film's thinning and inner displacements and each slab's far face, which DFT holds as they are. r²SCAN+rVV10 in our DFT code (PAW, 480 eV, dipole correction) relaxed up to 6 Å on each side of the interface, and the same atoms of each slab alone, for up to three pairs of endings. The values are those of the pair with the highest work of separation less the cost of its two cuts, which is the potential's less what the bare slabs gain in DFT.", "check_against_measurements": {"summary": "The works were compared with published values for 30 pairs. The 6 pairs of solid elements, whose values rest on estimated surface energies, were 0.27 J/m² off (root mean square), but the 24 of a metal on a carbide, nitride or boride, mostly measured as liquid drops and then raised by 28% (the median by which the solid metals' calculated surface energies exceed their liquids' measured surface tensions), were 1.3 J/m² too high on average, and their differences hardly beat predicting none (1.15 against 1.26 J/m²). The work functions of 41 faces, nearly all of elements, were 0.31 eV off, and 0.11 eV too low on average. Works between other compounds, and the distance, are unchecked. About a fifth of the library was added after this comparison: most of its magnets, ordered alloys and semimetals, every crystal of over 24 atoms, and those with Pr, Nd or a noble gas.", "properties": {"work of separation": {"bar": "missed, with an error in a change of 1.18 J/m², against a bar of 0.45 and 1.44 for predicting no change", "least_change_taken_as_resolved": "1.45 J/m²"}, "contact potential": {"bar": "missed, with an error in a change of 0.41 eV, against a bar of 0.30 and 0.82 for predicting no change", "least_change_taken_as_resolved": "0.45 eV"}}}, "warnings": ["Nothing tests how far the two crystals would react in time, or whether this interface could be grown. Other faces, endings or oxygen contents can give very different values."], "substrate": {"formula": "Ni2B", "space_group": "I4/mcm", "lattice_lengths_A": [4.922, 4.922, 4.195], "face": "(101)", "cells_in_the_ending": 1, "outer_planes_before_relaxing": "NiB, Ni at 0.5 Å, NiB at 1.7 Å, Ni at 2.1 Å", "on_the_relaxed_bare_face": "each element's outermost atom lies at a depth of 0.0 Å for Ni and 0.3 Å for B", "bare_work_function_eV": 4.98}, "film": {"formula": "NbIr", "space_group": "P4/mmm", "lattice_lengths_A": [2.853, 2.853, 3.857], "face": "(110)", "cells_in_the_ending": 1, "outer_planes_before_relaxing": "NbIr, NbIr at 2.0 Å", "on_the_relaxed_bare_face": "each element's outermost atom lies at a depth of 0.0 Å for Nb and 0.1 Å for Ir", "note": "The lattice lengths are the unstrained crystal's, and the bare levels the strained film's.", "bare_work_function_eV": 4.66}, "fit": "4 cells of NbIr(110) on 4 of Ni₂B(101), with [1-10] along [1-1-1], in 63.7 Å² and 132 atoms; the film is strained by +2.1% and +0.2% in the plane and −1.4% along its normal", "values": {"work_of_separation_J_per_m2": 5.05, "shortest_distance_across_A": 2.12, "contact_potential_eV": -0.32}, "standard_errors": {}, "definitions": {"work_of_separation_J_per_m2": "The energy to part the interface into two relaxed slabs, with the film still strained.", "shortest_distance_across_A": "The shortest distance between an atom of the substrate and one of the film.", "contact_potential_eV": "The film's work function less the substrate's, on the bare faces that join."}, "search": ["the learned potential PET-MAD, with D3's dispersion, relaxed 32 placings, and has a work of separation of 5.29 J/m² for this one", "Ni₂B ends, before relaxing and in one cell of its face, in NiB, Ni at 0.5 Å, NiB at 1.7 Å, Ni at 2.1 Å", "NbIr ends, before relaxing and in one cell of its face, in NbIr, NbIr at 2.0 Å", "NbIr's (110) is (100) on the fcc-like axes that are often used for it"], "other_endings": [], "bonding": "shortest distance across 2.12 Å (Ir–B, the film's atom first); contacts within 1.17 times their covalent radii and 0.7 Å of both atoms' shortest: Ir–B 6.3 per nm² at 2.12–2.22 Å, Nb–Ni 22.0 per nm² at 2.37–3.17 Å, Ir–Ni 12.6 per nm² at 2.40–2.86 Å, Nb–B 6.3 per nm² at 2.52–2.76 Å", "structure": {"cell_A": [[4.064, 0.0, 0.0], [0.266, 15.668, 0.0], [0.0, 0.0, 35.84]], "symbols": "Ni B Ni Ni B Ni Ni B Ni Ni B Ni Ni B Ni Ni B Ni Ni B Ni Ni B Ni Ni B Ni Ni B Ni Ni B Ni Ni B Ni Ni B Ni Ni B Ni Ni B Ni Ni B Ni Ni B Ni Ni B Ni Ni B Ni Ni B Ni Ni B Ni Ni B Ni Ni B Ni Ni B Ni Ni B Ni Ni B Ni Ni B Ni Ni B Ni Nb Ir Nb Ir Nb Ir Nb Ir Nb Ir Nb Ir Nb Ir Nb Ir Nb Ir Nb Ir Nb Ir Nb Ir Nb Ir Nb Ir Nb Ir Nb Ir Nb Ir Nb Ir Nb Ir Nb Ir Nb Ir Nb Ir Nb Ir Nb Ir", "substrate_atoms": 84, "positions_from_the_learned_potential_A": [[1.99, 3.55, 7.01], [1.9, 1.46, 7.25], [3.97, 1.91, 7.41], [2.86, 0.1, 8.48], [0.81, 0.63, 8.74], [1.85, 2.43, 9.07], [3.85, 1.89, 10.12], [0.81, 3.71, 10.36], [1.77, 0.29, 10.62], [1.76, 2.38, 11.7], [3.79, 2.88, 11.96], [3.73, 0.79, 12.23], [1.69, 0.24, 13.32], [2.7, 2.06, 13.61], [0.68, 2.57, 13.84], [3.7, 0.74, 14.92], [1.62, 1.24, 15.22], [2.59, 3.06, 15.49], [0.58, 2.55, 16.73], [0.65, 0.39, 16.71], [2.63, 0.89, 17.03], [3.07, 7.47, 7.01], [2.98, 5.38, 7.25], [0.99, 5.82, 7.41], [3.94, 4.02, 8.48], [1.9, 4.55, 8.74], [2.94, 6.35, 9.07], [0.87, 5.8, 10.12], [1.9, 7.63, 10.36], [2.85, 4.21, 10.62], [2.84, 6.3, 11.7], [0.81, 6.8, 11.96], [0.75, 4.71, 12.23], [2.74, 4.13, 13.31], [3.75, 5.96, 13.52], [1.68, 6.47, 13.83], [0.53, 4.63, 14.93], [2.47, 5.15, 15.23], [3.57, 6.85, 15.31], [1.49, 6.53, 16.67], [1.41, 4.39, 16.74], [3.34, 4.92, 17.03], [4.16, 11.39, 7.01], [4.07, 9.29, 7.25], [2.08, 9.74, 7.41], [0.96, 7.93, 8.48], [2.98, 8.46, 8.74], [4.02, 10.27, 9.07], [1.95, 9.72, 10.12], [2.98, 11.55, 10.36], [3.93, 8.13, 10.62], [3.92, 10.21, 11.7], [1.89, 10.72, 11.96], [1.84, 8.62, 12.23], [3.83, 8.05, 13.27], [0.8, 9.85, 13.56], [2.8, 10.38, 13.78], [1.74, 8.56, 15.11], [3.81, 9.11, 14.99], [0.83, 10.92, 15.36], [2.83, 10.42, 16.32], [2.0, 8.65, 17.2], [4.04, 8.51, 16.86], [1.17, 15.3, 7.01], [1.09, 13.21, 7.25], [3.16, 13.66, 7.41], [2.04, 11.85, 8.48], [4.06, 12.38, 8.74], [1.04, 14.18, 9.07], [3.04, 13.64, 10.12], [4.06, 15.46, 10.36], [0.95, 12.04, 10.62], [0.94, 14.13, 11.7], [2.97, 14.63, 11.96], [2.92, 12.54, 12.23], [0.89, 12.0, 13.26], [1.94, 13.82, 13.57], [4.0, 14.35, 13.83], [2.97, 12.49, 14.81], [0.93, 12.99, 15.16], [2.0, 14.79, 15.45], [4.07, 14.21, 16.62], [4.02, 12.08, 16.82], [2.04, 12.67, 16.91], [0.83, 7.1, 28.83], [2.85, 8.74, 28.72], [2.83, 6.76, 26.82], [0.83, 8.76, 26.8], [0.79, 6.84, 24.8], [2.85, 8.78, 24.8], [2.86, 6.79, 22.83], [0.85, 8.78, 22.84], [0.91, 6.8, 20.87], [2.93, 8.76, 20.88], [3.05, 6.92, 18.69], [0.97, 8.79, 19.08], [0.9, 11.01, 28.83], [2.92, 12.66, 28.72], [2.9, 10.67, 26.82], [0.89, 12.67, 26.8], [0.85, 10.76, 24.8], [2.92, 12.7, 24.8], [2.87, 10.74, 22.83], [0.83, 12.72, 22.82], [0.84, 10.79, 20.86], [2.77, 12.72, 20.8], [2.92, 10.55, 18.69], [0.56, 12.65, 18.85], [0.96, 14.93, 28.83], [2.72, 0.91, 28.72], [2.96, 14.59, 26.82], [0.69, 0.92, 26.8], [0.92, 14.68, 24.8], [2.72, 0.94, 24.8], [2.91, 14.67, 22.79], [0.67, 0.96, 22.77], [0.78, 14.68, 20.81], [2.66, 0.95, 20.7], [2.61, 14.5, 18.68], [0.61, 0.91, 18.76], [0.76, 3.18, 28.83], [2.78, 4.82, 28.72], [2.76, 2.84, 26.82], [0.76, 4.84, 26.8], [0.72, 2.93, 24.8], [2.79, 4.86, 24.8], [2.76, 2.89, 22.76], [0.81, 4.83, 22.79], [0.73, 2.92, 20.74], [2.93, 4.86, 20.73], [2.73, 2.87, 18.59], [1.05, 4.92, 18.78]], "relaxed_positions_A": [[1.99, 3.55, 7.01], [1.9, 1.46, 7.25], [3.97, 1.91, 7.41], [2.86, 0.1, 8.48], [0.81, 0.63, 8.74], [1.85, 2.43, 9.07], [3.85, 1.89, 10.12], [0.81, 3.71, 10.36], [1.77, 0.29, 10.62], [1.76, 2.38, 11.7], [3.79, 2.88, 11.96], [3.73, 0.79, 12.23], [1.69, 0.25, 13.32], [2.71, 2.06, 13.6], [0.67, 2.56, 13.84], [3.7, 0.74, 14.94], [1.63, 1.24, 15.23], [2.6, 3.05, 15.48], [0.58, 2.55, 16.73], [0.64, 0.39, 16.73], [2.64, 0.9, 17.05], [3.07, 7.47, 7.01], [2.98, 5.38, 7.25], [0.99, 5.82, 7.41], [3.94, 4.02, 8.48], [1.9, 4.55, 8.74], [2.94, 6.35, 9.07], [0.87, 5.8, 10.12], [1.9, 7.63, 10.36], [2.85, 4.21, 10.62], [2.84, 6.3, 11.7], [0.81, 6.8, 11.96], [0.75, 4.71, 12.23], [2.74, 4.13, 13.32], [3.75, 5.96, 13.52], [1.68, 6.48, 13.84], [0.55, 4.63, 14.94], [2.51, 5.14, 15.22], [3.59, 6.85, 15.31], [1.51, 6.54, 16.66], [1.43, 4.38, 16.74], [3.36, 4.9, 17.03], [4.16, 11.39, 7.01], [4.07, 9.29, 7.25], [2.08, 9.74, 7.41], [0.96, 7.93, 8.48], [2.98, 8.46, 8.74], [4.02, 10.27, 9.07], [1.95, 9.72, 10.12], [2.98, 11.55, 10.36], [3.93, 8.13, 10.62], [3.92, 10.21, 11.7], [1.89, 10.72, 11.96], [1.84, 8.62, 12.23], [3.83, 8.06, 13.27], [0.8, 9.86, 13.56], [2.8, 10.38, 13.8], [1.76, 8.57, 15.13], [3.82, 9.11, 14.99], [0.8, 10.92, 15.38], [2.82, 10.45, 16.34], [1.98, 8.67, 17.23], [4.03, 8.54, 16.86], [1.17, 15.3, 7.01], [1.09, 13.21, 7.25], [3.16, 13.66, 7.41], [2.04, 11.85, 8.48], [4.06, 12.38, 8.74], [1.04, 14.18, 9.07], [3.04, 13.64, 10.12], [4.06, 15.46, 10.36], [0.95, 12.04, 10.62], [0.94, 14.13, 11.7], [2.97, 14.63, 11.96], [2.92, 12.54, 12.23], [0.88, 12.0, 13.28], [1.94, 13.82, 13.56], [3.99, 14.35, 13.83], [2.95, 12.5, 14.82], [0.91, 13.0, 15.14], [1.98, 14.81, 15.44], [4.04, 14.22, 16.58], [3.98, 12.13, 16.85], [2.0, 12.69, 16.89], [0.87, 7.08, 28.83], [2.89, 8.72, 28.72], [2.87, 6.74, 26.82], [0.87, 8.74, 26.81], [0.83, 6.83, 24.8], [2.89, 8.76, 24.8], [2.9, 6.78, 22.85], [0.88, 8.77, 22.85], [0.93, 6.78, 20.9], [2.94, 8.76, 20.88], [3.05, 6.92, 18.69], [0.97, 8.76, 19.09], [0.94, 11.0, 28.83], [2.95, 12.64, 28.72], [2.93, 10.66, 26.82], [0.93, 12.66, 26.81], [0.89, 10.74, 24.8], [2.96, 12.68, 24.8], [2.91, 10.73, 22.83], [0.87, 12.71, 22.82], [0.86, 10.77, 20.86], [2.81, 12.71, 20.8], [2.91, 10.61, 18.7], [0.66, 12.66, 18.88], [1.0, 14.91, 28.83], [2.75, 0.89, 28.72], [3.0, 14.57, 26.82], [0.73, 0.91, 26.81], [0.96, 14.66, 24.8], [2.76, 0.93, 24.8], [2.96, 14.65, 22.79], [0.71, 0.94, 22.78], [0.82, 14.67, 20.82], [2.7, 0.93, 20.71], [2.67, 14.49, 18.68], [0.65, 0.94, 18.77], [0.8, 3.16, 28.83], [2.82, 4.81, 28.72], [2.8, 2.82, 26.82], [0.8, 4.82, 26.81], [0.76, 2.91, 24.8], [2.82, 4.84, 24.8], [2.82, 2.88, 22.76], [0.84, 4.82, 22.79], [0.76, 2.91, 20.79], [2.97, 4.88, 20.72], [2.72, 2.86, 18.65], [1.06, 4.94, 18.78]], "largest_force_eV_per_A": 0.025}, "run_times": ["structure search with the learned potential PET-MAD and D3 (132 atoms): 339 s on 16 vCPUs (Intel Xeon).", "r²SCAN+rVV10 relaxation of a slab in our DFT code, 3 runs (48 to 132 atoms): 127 to 721 s each on 16 vCPUs (Intel Xeon).", "r²SCAN+rVV10 single point of a slab in our DFT code, 3 runs (48 to 132 atoms): 52 to 422 s each on 16 vCPUs (Intel Xeon)."]}